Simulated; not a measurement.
{"formula": "K2Sn2Se5", "space_group": "C2/c", "property": "lattice thermal conductivity", "of": {"temperature_K": 300}, "method": {"name": "the phonons' Boltzmann equation with three-phonon, four-phonon and isotope scattering, and wave-like tunnelling between branches, on forces from r²SCAN+rVV10", "program": "The DFT code, phono3py 4.13 and FourPhonon 1.3, with our own scripts for the force constants", "known_error": "In our test of r²SCAN near 300 K on 7 crystals with such strongly damped phonons, it was typically a factor of 1.4 from the measured value, and mostly too low."}, "notes": ["The crystal is taken as perfectly ordered, and any mixing of its elements on one kind of site, as in a solid solution, would usually lower the conductivity, and greatly if their masses differ widely.", "The conductivity is a mean over directions, for the perfect lattice as it is at 0 K, whether or not that survives to this temperature.", "The force constants were fitted to the forces in 78 randomly displaced supercells, with Born charges found by perturbation theory with r²SCAN.", "The strongest bonds set the cubic forces' share, which says little of a loosely held atom.", "The carriers' medians are weighted by the heat that each mode carries, and that of the free path needn't be the product of the other two. These medians follow whichever modes still carry the heat, so more scattering can raise them.", "Branches are counted from the lowest at each wavevector.", "The phonons' mesh has 350 wavevectors, and a listed mode's share of the heat is that of all its equivalent wavevectors together. The modes nearest Γ also stand for the longer waves that the mesh misses, so their shares, and those of the lowest frequencies, depend on the mesh.", "Tunnelling between branches is in the conductivity, and is left out of the shares of the heat and of the medians.", "An element's sites are numbered in the order in which the structure lists them.", "Wavevectors q are in the reciprocal axes of the conventional cell.", "The values leave out spin–orbit coupling.", "The remaining notes are on the crystal's structure and ground state.", "The gap in r²SCAN+rVV10 is typically 20 to 30% too narrow, by our tests."], "caution": "Some of these results are doubtful; see the notes after them.", "structure": {"cell": {"a": 11.564, "b": 8.068, "c": 12.033, "beta": 108.19}, "sites": [["K", "8f", 0.2331, 0.1656, 0.3193], ["Sn", "8f", 0.0946, 0.3453, 0.941], ["Se", "4e", 0, 0.8282, 0.25], ["Se", "8f", 0.0205, 0.3622, 0.1219], ["Se", "8f", 0.1948, 0.042, 0.0394]], "relaxed_in": "r²SCAN+rVV10", "starting_structure": "a calculated one from the Materials Project"}, "values": {"conductivity_W_per_m_K": 0.65, "conductivity_by_axis_W_per_m_K": {"a": 0.68, "b": 0.47, "c": 0.79}, "isotopically_pure_conductivity_W_per_m_K": 0.65, "conductivity_in_100_nm_grains_W_per_m_K": 0.54, "conductivity_by_axis_within_one_100_nm_grain_W_per_m_K": {"a": 0.56, "b": 0.41, "c": 0.64}, "frequency_below_which_heat_is_carried_in_100_nm_grains_cm-1": {"50%": 27, "90%": 97}, "percent_of_heat_by_the_lowest_three_branches_in_100_nm_grains": 67, "lattice_thermal_diffusivity_mm2_per_s": 0.48, "isochoric_heat_capacity_MJ_per_m3_K": 1.35, "heat_carriers": {"median_free_path_nm": 17, "median_speed_km_per_s": 1.6, "median_lifetime_ps": 9.2, "percent_of_heat_capacity_that_carries_half_the_heat": 0.5}, "frequency_below_which_heat_is_carried_cm-1": {"50%": 23, "90%": 80}, "percent_of_heat_by_frequency_cm-1": {"0 to 20": 40, "20 to 40": 38, "40 to 60": 8, "60 to 80": 4, "80 to 100": 2, "100 to 120": 2, "120 to 140": 2, "over 140": 4}, "percent_of_heat_by_branch": {"1": 24, "2": 25, "3": 25, "4": 4, "5": 5, "6": 1, "7 to 54": 17}, "modes_that_carry_the_most_heat": [{"branch": 1, "at": "q = (1/5, 0, 0)", "equivalent_wavevectors": 2, "frequency_cm-1": 10, "speed_km_per_s": 2.0, "lifetime_ps": 73, "percent_of_heat": 4.8}, {"branch": 3, "at": "q = (0, 0, 1/5)", "equivalent_wavevectors": 2, "frequency_cm-1": 20, "speed_km_per_s": 3.4, "lifetime_ps": 24, "percent_of_heat": 4.1}, {"branch": 2, "at": "q = (0, 0, 1/5)", "equivalent_wavevectors": 2, "frequency_cm-1": 12, "speed_km_per_s": 2.0, "lifetime_ps": 56, "percent_of_heat": 3.4}, {"branch": 3, "at": "q = (1/5, 0, 0)", "equivalent_wavevectors": 2, "frequency_cm-1": 18, "speed_km_per_s": 3.0, "lifetime_ps": 22, "percent_of_heat": 3.3}, {"branch": 3, "at": "q = (1/5, 0, −1/5)", "equivalent_wavevectors": 2, "frequency_cm-1": 23, "speed_km_per_s": 3.3, "lifetime_ps": 18, "percent_of_heat": 3.2}, {"branch": 2, "at": "q = (0, 1/7, 1/5)", "equivalent_wavevectors": 4, "frequency_cm-1": 17, "speed_km_per_s": 1.9, "lifetime_ps": 21, "percent_of_heat": 2.3}, {"branch": 2, "at": "q = (1/5, 1/7, 0)", "equivalent_wavevectors": 4, "frequency_cm-1": 15, "speed_km_per_s": 1.7, "lifetime_ps": 29, "percent_of_heat": 2.3}, {"branch": 3, "at": "q = (0, 1/7, 1/5)", "equivalent_wavevectors": 4, "frequency_cm-1": 25, "speed_km_per_s": 2.8, "lifetime_ps": 10, "percent_of_heat": 2.2}], "heat_capacity_weighted_anharmonic_linewidth_percent_of_frequency": 4.1, "cubic_forces_at_classical_thermal_displacements_percent_of_harmonic": 21, "four_phonon_percent_of_heat_carrying_phonons_scattering": 13, "tunnelling_percent_of_conductivity": 24}, "ground_state": {"method": "r²SCAN+rVV10", "program": "dft", "energy_above_hull_meV_per_atom": 0, "magnetic_order": "none"}, "notes_on_the_results": {"notes": ["The conductivity would be 12% higher without four-phonon scattering, and unchanged in the relaxation-time approximation.", "Our own correction for the longest sound waves, which phono3py's mesh samples poorly, gives 13% of the conductivity.", "The grains' walls are taken to scatter every phonon. The conductivity in grains includes 0.16 W/(m K) of tunnelling, which was calculated again with the walls' scattering added to the modes' widths. The values by axis within one grain include tunnelling.", "Tunnelling isn't calculated again for the mean values without four-phonon scattering and with one isotope of each element, but is held at 0.16 W/(m K).", "By the fitted force constants, the lowest optical mode at Γ is 40 cm⁻¹, moving the atoms mostly along a, with 59% of its kinetic energy on Se (32% on Se2 and 27% on Se3) and 34% on Sn; and the lowest mode of the waves that double the cell, at q = (1/2, 1/2, 0), is 23 cm⁻¹, with 57% of its kinetic energy on Se (29% on Se2 and 18% on Se3) and 36% on Sn. Under 40 cm⁻¹ the fit can be off by tens of cm⁻¹, and can hide a weak instability. A mode can be low because its atoms are heavy, so these shares needn't show which atom is held most loosely.", "At 300 K its phonons are strongly damped. Heat then also shifts their frequencies, which is left out, and can change the value by a third or more.", "A separate calculation of its harmonic spectrum, by frozen waves, found no imaginary mode at its own wavevectors."]}, "run_times": {"this_property": ["Drawing of randomly displaced supercells: 2 s on 4 vCPUs (AMD EPYC).", "r²SCAN+rVV10 single point, 82 runs: from 12 s (54 atoms, 4 k-points) to 62 s (90 atoms, 8 k-points) on 16 vCPUs, summing to 36 min.", "r²SCAN DFPT permittivity and Born charges with their ground state (18 atoms, 48 k-points, further k-points of its own for the field's response): 87 s on 16 vCPUs (AMD EPYC).", "phono3py and FourPhonon, phonon Boltzmann transport with three-phonon scattering and randomly sampled four-phonon processes, after a fit of force constants to given forces (18 atoms, 350 three-phonon q-points): 5.0 min on 16 vCPUs (AMD EPYC).", "Together these used 11 vCPU-hours."]}}